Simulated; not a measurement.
{"formula": "Ti3Nb2Pd", "space_group": "P4/mmm", "property": "Bader charges", "method": {"name": "r²SCAN, with Bader's analysis of the density", "program": "our DFT code", "known_error": "In our tests on over 100 crystals, our DFT code's and VASP's mean charges of an element differed by 0.01 e in the median, and by about 0.3 e at most, in perchlorates, where our DFT code's match a calculation with all the electrons."}, "notes": ["Sites are numbered by element in the order of the structure's list, and are given only where an element's atoms differ by 0.05 e or more.", "A Bader charge is not an oxidation state: in a salt it's usually smaller, and in an alloy it also counts how the atoms share the space.", "Our own script averages the atoms' charges, and gives any maximum of the density on a bond between two like atoms of a non-metal or metalloid to those atoms.", "Electrons between the atoms, as in an electride, count as an atom's unless the density has a maximum there."], "caution": "The crystal's structure or ground state is in some doubt; see the notes after the results.", "values": {"mean_charges_e": {"Ti": 0.95, "Nb": -0.69, "Pd": -1.47}, "charges_of_unlike_sites_e": {"Ti1": 0.77, "Ti2": 1.04}, "mean_basin_volumes_Å3": {"Ti": 11.9, "Nb": 21.6, "Pd": 22.0}}, "structure": {"cell": {"a": 3.211, "c": 9.795}, "sites": [["Ti", "1a", 0, 0, 0], ["Ti", "2g", 0, 0, 0.3384], ["Nb", "2h", 0.5, 0.5, 0.1707], ["Pd", "1d", 0.5, 0.5, 0.5]], "relaxed_in": "r²SCAN", "starting_structure": "a calculated one from the Alexandria database"}, "ground_state": {"method": "r²SCAN", "program": "our DFT code", "energy_above_hull_meV_per_atom": 50, "magnetic_order": "antiferromagnetic"}, "notes_on_the_results": {"notes": ["The remaining notes are on the crystal's structure and ground state.", "DFT often gives a metal weak moments that the real one lacks, so this one's may not be real."]}, "run_times": {"this_property": ["Our DFT code, r²SCAN single point with Bader charges, 2 runs (12 atoms, 512 k-points, spin-polarised): 30 to 43 s each on 16 vCPUs (AMD EPYC)."]}}